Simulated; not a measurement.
{"formula": "Ca2Ta2O7", "space_group": "C2", "property": "the electronic and static permittivities, Born charges and optical vibrations at Γ", "method": {"name": "the dielectric response, starting from the crystal as relaxed in LDA", "program": "our DFT code", "run_in": "LDA", "as_run": ["Our DFT code calculated the response to a field and the vibrations at Γ by perturbation theory in LDA, for the relaxed crystal."], "by_quantity": ["birefringence: LDA, of the electrons alone, at long wavelengths; in size", "refractive index: LDA, of the electrons alone, at long wavelengths"], "in_general": "Perturbation theory gives the electronic permittivity and, except in most magnets, the Born charges. Where it can't take the ground state's functional, another stands in. Harmonic vibrations give the ions' part. Against measurements, r²SCAN's electronic permittivity was typically 5% off (HSE06's 2%), at worst 31% high or 66% low, and the top frequency 3%. Across 120 crystals, r²SCAN's static permittivity was typically 4% off below 20, and 21% above. Our DFT code gives the electrons' response and force constants. A repeat uses VASP. Our own scripts take slopes where runs give only forces or Berry phases, impose symmetry and sum rules, find the modes, and apply Gonze and Lee's formulas."}, "notes": ["Our DFT code calculated the response to a field and the vibrations at Γ by perturbation theory in LDA, for the relaxed crystal."], "caution": "Some of these results are doubtful; see the notes after them.", "structure": {"cell": {"a": 12.567, "b": 7.29, "c": 41.922, "beta": 95.59}, "sites": [["Ca", "2a", 0, 0, 0], ["Ca", "2b", 0, 0.019, 0.5], ["Ca", "4c", 0.0268, 0.3006, 0.356], ["Ca", "4c", 0.0724, 0.7998, 0.9266], ["Ca", "4c", 0.0758, 0.0362, 0.7158], ["Ca", "4c", 0.1089, 0.7527, 0.5659], ["Ca", "4c", 0.1013, 0.2622, 0.5718], ["Ca", "4c", 0.1239, 0.5105, 0.8612], ["Ca", "4c", 0.1283, 0.2865, 0.1383], ["Ca", "4c", 0.12, 0.7969, 0.1448], ["Ca", "4c", 0.1468, 0.5305, 0.4244], ["Ca", "4c", 0.1736, 0.7696, 0.2882], ["Ca", "4c", 0.1849, 0.2811, 0.788], ["Ca", "4c", 0.1948, 0.2573, 0.2928], ["Ca", "4c", 0.2474, 0.2434, 0.0035], ["Ta", "2a", 0, 0.5471, 0], ["Ta", "2b", 0, 0.5131, 0.5], ["Ta", "4c", 0.0367, 0.7747, 0.3557], ["Ta", "4c", 0.0624, 0.268, 0.9309], ["Ta", "4c", 0.0591, 0.5296, 0.2097], ["Ta", "4c", 0.0648, 0.0275, 0.2189], ["Ta", "4c", 0.07, 0.5017, 0.717], ["Ta", "4c", 0.118, 0.0211, 0.8551], ["Ta", "4c", 0.1291, 0.0359, 0.428], ["Ta", "4c", 0.1878, 0.7805, 0.7838], ["Ta", "4c", 0.1885, 0.0134, 0.0703], ["Ta", "4c", 0.1873, 0.5179, 0.0713], ["Ta", "4c", 0.2112, 0.016, 0.6415], ["Ta", "4c", 0.2108, 0.5199, 0.6408], ["Ta", "4c", 0.2488, 0.764, 0.4974], ["O", "4c", 0.0035, 0.7008, 0.312], ["O", "4c", 0.0034, 0.5153, 0.4531], ["O", "4c", 0.0021, 0.0137, 0.4492], ["O", "4c", 0.0167, 0.3092, 0.3036], ["O", "4c", 0.0191, 0.0328, 0.1702], ["O", "4c", 0.0178, 0.2795, 0.2163], ["O", "4c", 0.0354, 0.0624, 0.0622], ["O", "4c", 0.0417, 0.5752, 0.2569], ["O", "4c", 0.0593, 0.4169, 0.0858], ["O", "4c", 0.0576, 0.1934, 0.8849], ["O", "4c", 0.0584, 0.7993, 0.8745], ["O", "4c", 0.058, 0.9815, 0.6494], ["O", "4c", 0.0609, 0.3293, 0.9755], ["O", "4c", 0.059, 0.5156, 0.1642], ["O", "4c", 0.0648, 0.7323, 0.9768], ["O", "4c", 0.0633, 0.5924, 0.6292], ["O", "4c", 0.0664, 0.2433, 0.4062], ["O", "4c", 0.0727, 0.8277, 0.4017], ["O", "4c", 0.0838, 0.9796, 0.7733], ["O", "4c", 0.0947, 0.581, 0.7969], ["O", "4c", 0.0994, 0.0227, 0.2643], ["O", "4c", 0.1017, 0.3086, 0.5085], ["O", "4c", 0.1016, 0.7191, 0.5071], ["O", "4c", 0.1169, 0.7815, 0.2084], ["O", "4c", 0.1391, 0.5246, 0.0254], ["O", "4c", 0.1374, 0.7602, 0.0795], ["O", "4c", 0.1406, 0.5699, 0.3645], ["O", "4c", 0.1514, 0.9207, 0.3414], ["O", "4c", 0.154, 0.4696, 0.9209], ["O", "4c", 0.159, 0.2685, 0.6331], ["O", "4c", 0.1597, 0.3117, 0.7362], ["O", "4c", 0.1604, 0.7169, 0.7379], ["O", "4c", 0.1733, 0.0893, 0.9427], ["O", "4c", 0.1804, 0.5182, 0.6859], ["O", "4c", 0.1844, 0.9723, 0.024], ["O", "4c", 0.1908, 0.2388, 0.8397], ["O", "4c", 0.1881, 0.984, 0.595], ["O", "4c", 0.1984, 0.8553, 0.8288], ["O", "4c", 0.1957, 0.0423, 0.1173], ["O", "4c", 0.2037, 0.0985, 0.2077], ["O", "4c", 0.2058, 0.4608, 0.2248], ["O", "4c", 0.213, 0.2034, 0.4565], ["O", "4c", 0.2095, 0.8179, 0.4528], ["O", "4c", 0.2263, 0.011, 0.5138], ["O", "4c", 0.2329, 0.0356, 0.6887], ["O", "4c", 0.2297, 0.2642, 0.351], ["O", "4c", 0.2342, 0.5335, 0.5956], ["O", "4c", 0.2351, 0.262, 0.0611], ["O", "4c", 0.252, 0.4839, 0.114]], "relaxed_in": "LDA", "starting_structure": "a measured one from the Crystallography Open Database"}, "values": {"electronic_permittivity": 4.75, "static_permittivity": null, "refractive_index": 2.179, "birefringence": 0.012, "lowest_optical_vibration_at_Γ_in_cm⁻¹": -67, "highest_vibration_at_Γ_without_the_longitudinal_shift_in_cm⁻¹": 946, "highest_vibration_at_Γ_with_the_longitudinal_shift_in_cm⁻¹": 947}, "notes_on_the_results": {"notes": ["Electronic permittivity ε∞, with the ions held: 4.76 along b, and from 4.71 to 4.77 in the plane of a and c, with a mean of 4.75. Well below the gap and above the vibrations, the mean gives a refractive index of 2.179, and the birefringence is 0.012.", "Born charges in e, as means over directions, with their range over an element's sites: Ca +2.51 to +2.65, Ta +6.55 to +7.57, O −3.05 to −2.39.", "The static permittivity is too unsure to count as a result. A vibration at Γ is imaginary, at 67i cm⁻¹, so in LDA the crystal would distort, unless zero-point motion or heat holds it. The ions' response holds only at a minimum. Moving the atoms along the vibration at 67i cm⁻¹ would lower the space group to P1. From the electrons and the real vibrations alone, the static permittivity would be 61.6 along b, and from 45.7 to 52.1 in the plane of a and c, with a mean of 53.1.", "Optical vibrations at Γ, without the longitudinal shift, run from 67i to 946 cm⁻¹, and number 459. The lowest one's kinetic energy is 74% Ca and 22% O, and the highest one's 100% O. With the field that a long polar wave brings, the highest frequency in any direction is 947 cm⁻¹.", "By site, the lowest vibration's kinetic energy is 70% Ca2 and 18% O44."], "on_the_method": {"caveats": ["The static permittivity is too unsure to count as a result. A vibration at Γ is imaginary, at 67i cm⁻¹, so in LDA the crystal would distort, unless zero-point motion or heat holds it."]}}, "run_times": {"this_calculation": ["Our DFT code, LDA DFPT Γ-point phonons, permittivity and Born charges with their ground state (154 atoms, 12 k-points, further k-points of its own for the field's response): 4.3 h on 16 vCPUs (AMD EPYC)."]}}